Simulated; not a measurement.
{"formula": "Sr3Sn2O7", "space_group": "Cmcm", "property": "spin–orbit splittings at the band edges", "method": {"name": "r²SCAN with spin–orbit coupling", "program": "dft", "known_error": "In our tests on 11 semiconductors with no atom heavier than tellurium, r²SCAN's split-off energies were typically 5% under the measured ones (in Carrier and Wei, arXiv:cond-mat/0403409), while its gaps are usually too narrow, and its spin splittings have had only one test against measurement (Sakano et al., arXiv:1205.3005)."}, "notes": ["The bands, and so the gap, were made self-consistent with spin–orbit coupling, with no atom moved.", "The crystal has an inversion, which with time reversal keeps every level twofold, so no band's spins are split.", "Coordinates of k are in the reciprocal axes of the conventional cell.", "The remaining notes are on the crystal's structure and ground state.", "The gap in r²SCAN is typically 20 to 30% too narrow, by our tests."], "values": {"r²SCAN_gap_without_the_coupling_eV": 3.14, "r²SCAN_gap_with_the_coupling_eV": 3.15, "valence_top_at": "near k = (0, 0.46, 0.47)", "conduction_bottom_at": "Γ", "valence_spin_splitting_meV": 0, "valence_spin_splitting_coefficient_α_eV_Å": 0, "conduction_spin_splitting_meV": 0, "conduction_spin_splitting_coefficient_α_eV_Å": 0}, "structure": {"cell": {"a": 20.539, "b": 5.798, "c": 5.722}, "sites": [["Sr", "4c", 0, 0.2468, 0.25], ["Sr", "8g", 0.1868, 0.2388, 0.25], ["Sn", "8g", 0.0985, 0.7489, 0.25], ["O", "4c", 0, 0.6832, 0.25], ["O", "8e", 0.0842, 0, 0], ["O", "8e", 0.3897, 0, 0], ["O", "8g", 0.197, 0.8038, 0.25]], "relaxed_in": "r²SCAN", "starting_structure": "a calculated one from the Materials Project"}, "ground_state": {"method": "r²SCAN", "program": "dft", "energy_above_hull_meV_per_atom": 1, "magnetic_order": "none"}, "notes_on_the_results": {"notes": ["Without the coupling, neither edge is a threefold level that lies clear of the other bands, so no split-off energy is given."]}, "run_times": {"this_property": ["r²SCAN+SOC single point with band energies (24 atoms, 32 k-points, with a search for the band edges): 16 min on 16 vCPUs (AMD EPYC)."]}}